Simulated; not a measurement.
{"formula": "GdYCu2O2Te2", "space_group": "P4mm", "property": "altermagnetism and spin splitting", "method": {"name": "r²SCAN", "program": "dft", "known_error": "Its classing of a given order agreed with a second analysis for all 137 antiferromagnets in our tests, so it is as sure as the calculated order and structure."}, "notes": ["In the calculated order, spins are opposed in all of the Gd–Gd pairs at 4.00 Å and in none at 5.66 Å. The real crystal's pattern can be another.", "The values leave out spin–orbit coupling.", "The remaining notes are on the crystal's structure and ground state.", "The gap in r²SCAN is typically 20 to 30% too narrow, by our tests.", "With spin–orbit coupling a gap in r²SCAN is usually too narrow, so it needn't be nearer the real one than the gap without.", "r²SCAN can choose the wrong magnetic order, or give one to a crystal that really has none."], "values": {"is_altermagnet": false, "largest_spin_moment_within_a_sphere_μB": 6.85}, "structure": {"cell": {"a": 4.002, "c": 9.385}, "sites": [["Gd", "1a", 0, 0, 0], ["Y", "1b", 0.5, 0.5, 0.2319], ["Cu", "2c", 0.5, 0, 0.6176], ["O", "2c", 0.5, 0, 0.1196], ["Te", "1a", 0, 0, 0.4328], ["Te", "1b", 0.5, 0.5, 0.802]], "relaxed_in": "r²SCAN", "starting_structure": "a calculated one from the Open Quantum Materials Database"}, "ground_state": {"method": "r²SCAN", "program": "dft", "energy_above_hull_meV_per_atom": 39, "magnetic_order": "antiferromagnetic"}, "notes_on_the_results": {"notes": ["It isn't an altermagnet, since a translation takes one spin's atoms to the other's, which makes the two spins' bands the same at every k-point. None of the orders that were searched is one."]}}